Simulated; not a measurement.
{"formula": "Sr3P4", "space_group": "Fdd2", "property": "Seebeck coefficient against doping and temperature", "of": {"carriers": "holes"}, "method": {"name": "Boltzmann equation at a constant relaxation time, on r²SCAN's bands with spin–orbit coupling and without rVV10", "program": "The DFT code and BoltzTraP2 26.3.1", "known_error": "In our only tests with gaps over 1 eV in r²SCAN, on three oxides and TiCoSb, whose gaps reach 2.2 eV, it fell short of all 14 measured coefficients, typically by a third. Our checks add no k-points between the lines that a note describes, so a value can occasionally be off by several times what they show, above all where many bands cross near an edge, as in a supercell."}, "notes": ["Each mass is that of one parabolic band with as many holes and the same conductivity or Seebeck coefficient. Those are of the holes alone, and count the undoped crystal's own among them.", "The values without an axis are for grains of all orientations side by side.", "While one sign of carrier conducts, the coefficient depends on how the relaxation time changes with energy, and not on its length. The second set of values has scattering in proportion to the density of states, which in doped crystals missed measurements by more, nearly always falling short, and sometimes had the wrong sign.", "The highest power factor is sought among the dopings of 10¹⁷ to 10²¹ per cm³ that give the coefficient the carriers' own sign, and leave the Fermi level within 0.5 eV of the gap.", "Doping only moves the Fermi level in the static crystal's bands, which is crude at 10²¹ per cm³. Phonon drag and polarons are left out, and whether the crystal can be so doped or so heated isn't calculated."], "caution": "Some of these results are doubtful; see the notes after them.", "structure": {"cell": {"a": 14.26, "b": 17.33, "c": 5.833}, "sites": [["Sr", "8a", 0, 0, 0], ["Sr", "16b", 0.0022, 0.1684, 0.5048], ["P", "16b", 0.0808, 0.4988, 1.002], ["P", "16b", 0.0915, 0.1726, 0.9948]], "relaxed_in": "r²SCAN+rVV10", "starting_structure": "a measured one from the Crystallography Open Database"}, "values": {"net_doping_per_cm3": [1e+18, 1e+19, 1e+20, 1e+21], "seebeck_coefficient_microvolt_per_K": {"300 K": [687, 489, 293, 104], "600 K": [743, 545, 347, 147], "900 K": [289, 564, 374, 174]}, "seebeck_coefficient_with_scattering_by_density_of_states_microvolt_per_K": {"300 K": [624, 427, 243, 109], "600 K": [724, 528, 331, 141], "900 K": [-209, 523, 359, 160]}, "seebeck_coefficient_by_axis_microvolt_per_K": {"a": {"300 K": [696, 497, 302, 114], "600 K": [759, 560, 362, 165], "900 K": [402, 582, 390, 191]}, "b": {"300 K": [680, 482, 287, 103], "600 K": [737, 539, 340, 140], "900 K": [136, 551, 366, 165]}, "c": {"300 K": [685, 487, 290, 96], "600 K": [732, 534, 335, 132], "900 K": [294, 550, 359, 158]}}, "conductivity_over_relaxation_time_1e18_per_ohm_m_s": {"300 K": [0.015, 0.15, 1.4, 13], "600 K": [0.012, 0.12, 1.2, 11], "900 K": [0.016, 0.1, 0.99, 9.0]}, "conductivity_over_relaxation_time_by_axis_1e18_per_ohm_m_s": {"a": {"300 K": [0.015, 0.15, 1.5, 14], "600 K": [0.014, 0.14, 1.4, 13], "900 K": [0.019, 0.12, 1.2, 12]}, "b": {"300 K": [0.012, 0.12, 1.2, 10], "600 K": [0.0096, 0.095, 0.94, 8.4], "900 K": [0.014, 0.078, 0.76, 6.8]}, "c": {"300 K": [0.016, 0.16, 1.6, 14], "600 K": [0.013, 0.13, 1.2, 11], "900 K": [0.016, 0.099, 0.97, 8.5]}}, "undoped_seebeck_coefficient_microvolt_per_K": {"600 K": -453, "900 K": -349}, "undoped_seebeck_coefficient_with_scattering_by_density_of_states_microvolt_per_K": {"600 K": -846, "900 K": -562}, "undoped_seebeck_coefficient_by_axis_microvolt_per_K": {"a": {"600 K": -442, "900 K": -213}, "b": {"600 K": -580, "900 K": -475}, "c": {"600 K": -322, "900 K": -355}}, "undoped_conductivity_over_relaxation_time_1e18_per_ohm_m_s": {"600 K": 0.00028, "900 K": 0.017}, "undoped_conductivity_over_relaxation_time_by_axis_1e18_per_ohm_m_s": {"a": {"600 K": 0.00035, "900 K": 0.017}, "b": {"600 K": 0.00027, "900 K": 0.018}, "c": {"600 K": 0.00023, "900 K": 0.016}}, "undoped_carriers_of_each_sign_per_cm3": {"600 K": 6500000000000000.0, "900 K": 4.4e+17}, "fermi_level_below_the_valence_band_top_eV": {"300 K": [-0.14, -0.08, -0.02, 0.07], "600 K": [-0.34, -0.22, -0.1, 0.05], "900 K": [-0.54, -0.37, -0.19, 0.01]}, "conductivity_mass_in_electron_masses": {"300 K": [1.9, 1.9, 2.0, 2.3], "600 K": [2.4, 2.4, 2.4, 2.6], "900 K": [2.8, 2.8, 2.9, 3.1]}, "seebeck_mass_in_electron_masses": {"300 K": [4.5, 4.5, 4.5, 3.8], "600 K": [3.5, 3.5, 3.4, 3.0], "900 K": [2.9, 2.9, 2.8, 2.5]}, "highest_power_factor_over_relaxation_time_1e10_W_per_m_K2_s": {"300 K": 17, "600 K": 25, "900 K": 28}, "doping_at_that_power_factor_per_cm3": {"300 K": 4e+20, "600 K": 6e+20, "900 K": 8e+20}, "seebeck_coefficient_at_that_power_factor_microvolt_per_K": {"300 K": 173, "600 K": 188, "900 K": 191}, "gap_of_these_bands_eV": 1.09}, "ground_state": {"method": "r²SCAN+rVV10", "program": "dft", "energy_above_hull_meV_per_atom": 0, "magnetic_order": "none"}, "notes_on_the_results": {"notes": ["The undoped crystal's own electrons and holes change the coefficient by 10 μV/K or more up to 10¹⁸ per cm³ at 900 K, and the second set's often at heavier doping and lower temperature too. Those values hang on the gap, and on giving electrons and holes the same relaxation time. r²SCAN usually makes a gap too narrow. HSE06 gives these bands a gap of 1.49 eV.", "The bands have a gap of 1.09 eV, against a gap of 1.09 eV without spin–orbit coupling.", "Within 0.3 eV of their top, the valence bands have maxima at a point near k = (0, 0, 0.47) (2 valleys) and at the zone-boundary point k = (0, 1, 0) (one valley, with one spin, 0.10 eV lower). Here k is in the reciprocal axes of the conventional cell. Valleys with a barrier of under 15 meV between them count as one. Where the coupling parts the spins, a valley that is named for a point may lie beside it. Where two bands cross, the interpolation can make the crossing look like a valley.", "The sums count the calculated bands' states within 1.2 eV of the band edges, with BoltzTraP2's limit on the Fermi function's argument (fd._FD_XMAX) set to 60. For the second set, our script finds the mean squared velocity at each energy in bins of 0.005 meV, on up to eight randomly shifted k-meshes.", "BoltzTraP2 interpolated the bands from 793 k-points that symmetry leaves distinct, and misses further points near the edges by about 1 meV. The crystal's lattice planes lie up to 8.7 Å apart, so each k-point near a band edge was put on a line of 16 across the zone, at right angles to those planes. As a check, the sums were repeated with lines of half as many, and with a Fourier series that is smoother from one line to the next, each time with other random shifts. That changes the given tables of Seebeck coefficients and conductivities by 1% or less, with a coefficient's size taken as at least 86 μV/K and at most 500.", "The undoped values hang on the gap, and the coefficient above all on the assumption that electrons and holes have the same relaxation time. At 600 K they hold only for a perfect crystal, since a real one's defects can outnumber so few carriers. At 300 K so few carriers cross the gap that they aren't given.", "The remaining notes are on the crystal's structure and ground state.", "At its size, the gap in r²SCAN+rVV10 is typically 20 to 40% too narrow, by our tests, and can be under half the real one."]}, "run_times": {"this_property": ["r²SCAN single point, 2 runs (14 atoms): 14 s (24 k-points) and 38 s (160 k-points) on 4 vCPUs (AMD EPYC).", "r²SCAN single point with band energies (14 atoms, 24 k-points, bands at 45 k-points): 9 s on 16 vCPUs (AMD EPYC).", "r²SCAN single point with band energies, 2 runs (14 atoms, 24 k-points): 17 s (bands at 15 k-points) and 23 s (bands at 26 k-points) on 4 vCPUs (AMD EPYC).", "r²SCAN+SOC single point with band energies, 6 runs (14 atoms, 24 k-points): from 36 s (bands at 37 k-points) to 4.4 min (bands at 179 k-points) on 16 vCPUs, summing to 14 min.", "BoltzTraP2, band interpolation and Boltzmann transport, 3 runs (14 atoms, 22 bands): from 14 s to 14 s (both of those: 793 irreducible k-points) on 4 vCPUs (AMD EPYC), summing to 42 s.", "BoltzTraP2, band interpolation and search for valleys (14 atoms, 22 bands, 261 irreducible k-points): 4 s on 4 vCPUs (AMD EPYC).", "Together these used 4.1 vCPU-hours."]}}